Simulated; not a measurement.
{"formula": "ZnSb2O4", "space_group": "P4_2/mbc", "property": "point defect", "of": {"defect": "Cl on O's site", "site": ["O", "8h", 0.138, 0.4043, 0]}, "method": {"name": "HSE06 supercell at one k-point, with the atoms held where r²SCAN left them after a search in PBEsol, and corrected for its size", "program": "VASP 6.6.1, with our DFT code for the band gap and the permittivities, and pydefect 0.10.1 for the correction"}, "notes": ["Charges from +1 to −1 were calculated, in a supercell of 56 atoms whose images lie 10.4 Å apart. There, at one mean-value k-point, away from Γ, VASP relaxed twelve defect structures with PBEsol, and then, with r²SCAN, the best at each charge that the defect held. A relaxation stops, often at its first step in the second functional, once it is predicted to gain under 4 meV more in the first or 8 meV in the second, and that gain is counted. One that runs out of steps may have up to 50 meV left. The size correction (after Kumagai and Oba) uses a static permittivity of 10.3 to 11.8 by axis. Of two sites it is on the one that is lowest at a charge of +1, by 0.78 eV in PBEsol. Its other charges were started only there, and on another site its levels may differ.", "VASP then ran HSE06 on four of the defect's structures and on the perfect cell, with the atoms held. Those are the states that were stable in r²SCAN or might become so, and the hybrid hasn't tested any other charge. The valence-band top is the perfect cell's highest level, moved by r²SCAN's step from its k-point to the true top, and the gap of 3.6 eV is HSE06's by our DFT code. These values leave out spin–orbit coupling, which hardly changes the ground state's gap.", "Only the nearest neighbours are listed, so longer bonds may be left out.", "The remaining notes are on the crystal's structure and ground state.", "The gap in r²SCAN is typically 20 to 30% too narrow, by our tests."], "caution": "Some of these results are doubtful; see the notes after them.", "values": {"host_band_gap_eV": 3.63, "stable_charges": null, "transition_levels": [{"charges": "+1/0", "above_valence_band_eV": null, "below_conduction_band_eV": null}, {"charges": "0/-1", "above_valence_band_eV": null, "below_conduction_band_eV": null}]}, "structure": {"cell": {"a": 8.559, "c": 5.949}, "sites": [["Zn", "4d", 0, 0.5, 0.25], ["Sb", "8h", 0.1633, 0.1782, 0], ["O", "8g", 0.1806, 0.6806, 0.25], ["O", "8h", 0.138, 0.4043, 0]], "relaxed_in": "r²SCAN", "starting_structure": "a measured one from the Crystallography Open Database"}, "ground_state": {"method": "r²SCAN", "program": "our DFT code", "energy_above_hull_meV_per_atom": 0, "magnetic_order": "none"}, "notes_on_the_results": {"notes": ["As the Fermi level rises through the gap, the defect's charge seems to go from +1 to 0, then −1. (+1/0) isn't settled: at a charge of 0, the study in r²SCAN, with self-interaction taken out, traps its electron, and the hybrid binds it less than that study does, and by under 0.6 eV if at all, on a structure from that study. Whatever that state's energy, the charges +1 and −1 cross 3.30 eV above the valence-band top and 0.33 eV below the conduction-band bottom, so the donor level is at least that deep. (0/−1) isn't settled: at a charge of 0, the study in r²SCAN, with self-interaction taken out, traps its electron, and the hybrid binds it less than that study does, and by under 0.6 eV if at all, on a structure from that study. The charge of −1 may not be stable at all, since the state at a charge of 0 may lie lower.", "Counting from the valence-band top, the study from r²SCAN's energies, in the same gap, has (+1/0) at 2.78 eV; (0/−1) unsettled at 3.48 eV. That study's energy at a charge of 0 isn't plain r²SCAN's, whose self-interaction tends to spread a carrier. The trapped electron's energy is taken from its orbital, as calculated in the same structure without that carrier. Not all of that study's levels are settled.", "At a charge of +1, it has 2 Zn at 2.50 Å, 4 Sb at 2.70 to 3.10 Å and 4 O at 2.94 Å, where O had 2 Sb at 1.95 to 2.90 Å, 2 Zn at 2.07 Å and 4 O at 2.82 to 2.88 Å, and lies 0.4 Å off the site, and one Sb atom has moved 0.9 Å away from the defect's site. At a charge of −1, it has 2 Zn at 2.43 Å, 2 O at 2.91 Å and 4 Sb at 2.91 to 3.11 Å, where O had 2 Sb at 1.95 to 2.90 Å, 2 Zn at 2.07 Å and 2 O at 2.88 Å, and lies 0.3 Å off the site, and one Sb atom has moved 1.2 Å away from the defect's site.", "With self-interaction taken out, the study in r²SCAN traps an electron 0.85 eV from the conduction-band bottom, at a charge of 0. Methods can differ by half an eV or more on such a carrier, even on one structure.", "These further numbers aren't settled. A state at a charge of 0 isn't counted, since a carrier is bound less than in r²SCAN with its self-interaction taken out. If it is counted, then by HSE06's own states, at +1, 0 and −1, (+1/0) lies 0.42 eV below the conduction-band bottom, and (0/−1) lies 0.24 eV below the conduction-band bottom.", "HSE06 often makes so wide a gap too narrow, by a few tenths of an eV or, in the widest, by over 2 eV, so levels may lie further from one edge or both than is given, and one just inside the true gap may be missed.", "The remaining notes are on the crystal's structure and ground state.", "Learned potentials relaxed some other structures of this formula and put them higher, and DFT didn't calculate them, so one may still be lower."], "on_the_method": {"known_error": "Twenty donors' levels were 0.13 eV from measured ones on average, but the eight deeper than 0.1 eV were 0.3 off and the worst 1.2."}}, "run_times": {"this_property": ["Our DFT code, r²SCAN single point (28 atoms, 24 k-points): 15 s on 4 vCPUs (AMD EPYC).", "Our DFT code, HSE06 single point with band energies (28 atoms, 16 k-points, bands at 2 k-points): 1.8 min on 16 vCPUs (AMD EPYC).", "Our DFT code, r²SCAN single point with band energies (28 atoms, 54 k-points, bands at 4 k-points): 21 s on 4 vCPUs (AMD EPYC).", "Our DFT code, r²SCAN DFPT Γ-point phonons, permittivity and Born charges with their ground state (28 atoms, 24 k-points, further k-points of its own for the field's response): 74 s on 16 vCPUs (AMD EPYC).", "pydefect, finite-size charge corrections, 17 runs: 2 to 3 s each on 4 vCPUs (AMD EPYC), summing to 38 s.", "Its runs, timed or not, include those on the perfect crystal, and the semilocal search for the defect's structures."]}}